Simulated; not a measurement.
{"formula": "MgAl2C2", "space_group": "P-3m1", "property": "point defect", "of": {"defect": "interstitial H"}, "method": {"name": "HSE06 supercell at one k-point, with the atoms held where r²SCAN left them after a search in PBEsol, and corrected for its size", "program": "VASP 6.6.1, with our DFT code for the band gap and the permittivities, and pydefect 0.10.1 for the correction", "known_error": "Hydrogen's levels were 0.09 eV from measured ones on average in eight semiconductors."}, "notes": ["Charges from +1 to −1 were calculated, in a supercell of 90 atoms whose images lie 10.1 Å apart. There, at one mean-value k-point, away from Γ, VASP relaxed ten defect structures with PBEsol, and then, with r²SCAN, the best at each charge that the defect held. A relaxation stops, often at its first step in the second functional, once it is predicted to gain under 4 meV more in the first or 8 meV in the second, and that gain is counted. One that runs out of steps may have up to 50 meV left. The size correction (after Kumagai and Oba) uses a static permittivity of 15 to 30 by axis.", "Only its likeliest places were calculated, so a lower one may have been missed. Only the nearest neighbours are listed, so longer bonds may be left out.", "The remaining notes are on the crystal's structure and ground state.", "The gap in r²SCAN is typically 20 to 30% too narrow, by our tests."], "caution": "Some of these results are doubtful; see the notes after them.", "values": {"host_band_gap_eV": 2.49, "stable_charges": [1, -1], "transition_levels": [{"charges": "+1/-1", "above_valence_band_eV": 1.78, "below_conduction_band_eV": 0.71}]}, "structure": {"cell": {"a": 3.373, "c": 5.785}, "sites": [["Mg", "1a", 0, 0, 0], ["Al", "2d", "1/3", "2/3", 0.3506], ["C", "2d", "1/3", "2/3", 0.7296]], "relaxed_in": "r²SCAN", "starting_structure": "a measured one from the Crystallography Open Database"}, "ground_state": {"method": "r²SCAN", "program": "our DFT code", "energy_above_hull_meV_per_atom": 0, "magnetic_order": "none"}, "notes_on_the_results": {"notes": ["VASP then ran HSE06 on three of the defect's structures and on the perfect cell, with the atoms held. Those are the states that were stable in r²SCAN or might become so, and the hybrid hasn't tested any other charge. The valence-band top is the perfect cell's highest level, moved by r²SCAN's step from its k-point to the true top, and the gap of 2.5 eV is HSE06's by our DFT code.", "As the Fermi level rises through the gap, the defect's charge goes from +1 to −1. (+1/−1) lies 1.78 eV above the valence-band top and 0.71 eV below the conduction-band bottom. It takes more than one electron at once (negative U), and there the charge 0 lies 0.70 eV higher by a hydrogen-like estimate.", "Counting from the valence-band top, the study from r²SCAN's energies, in the same gap, has (+1/−1) at 1.82 eV.", "At a charge of +1, it has 1 C at 1.11 Å. At a charge of −1, it has 6 Al at 2.05 to 2.09 Å and 6 C at 2.43 Å.", "HSE06 often makes so wide a gap too narrow, by a few tenths of an eV or, in the widest, by over 2 eV, so levels may lie further from one edge or both than is given, and one just inside the true gap may be missed."]}, "run_times": {"this_property": ["Our DFT code, r²SCAN single point (5 atoms, 196 k-points): 5 s on 4 vCPUs (AMD EPYC).", "Our DFT code, HSE06 single point with band energies (5 atoms, 196 k-points, bands at 3 k-points): 16 s on 16 vCPUs (AMD EPYC).", "Our DFT code, r²SCAN single point with band energies (5 atoms, 375 k-points, bands at 4 k-points): 3 s on 4 vCPUs (Intel Xeon 6975P-C).", "Our DFT code, r²SCAN DFPT Γ-point phonons, permittivity and Born charges with their ground state (5 atoms, 196 k-points, further k-points of its own for the field's response): 10 s on 4 vCPUs (AMD EPYC 9R45).", "pydefect, finite-size charge corrections, 13 runs: 1 to 3 s each on 4 vCPUs (AMD EPYC), summing to 24 s.", "Its runs, timed or not, include those on the perfect crystal, and the semilocal search for the defect's structures."]}}